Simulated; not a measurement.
{"formula": "Ca4Ti4O11", "space_group": "P1", "property": "a calculation that gave no result", "of": {"calculation": "the phonons' Boltzmann equation", "settings": {"functional": "r2SCAN+U", "temperature": 300, "grain": 100}}, "method": {"name": "the phonons' Boltzmann equation, for the crystal as relaxed in r²SCAN+U (U = 1.4 eV on Ti)", "program": "dft"}, "notes": ["The remaining notes are on the crystal's structure and ground state.", "r²SCAN+U can choose the wrong magnetic order, or give one to a crystal that really has none.", "A U can give moments to a compound with one d electron that really has none, as it does the metal SrVO₃, and VO₂, whose ions really pair."], "caution": "Some of these results are doubtful; see the notes after them.", "structure": {"cell": {"a": 5.393, "b": 5.496, "c": 7.633, "alpha": 90.22, "beta": 89.75, "gamma": 89.49}, "sites": [["Ca", "1a", 0, 0, 0], ["Ca", "1a", 0.0031, 0.0813, 0.4979], ["Ca", "1a", 0.5035, 0.5955, 0.5013], ["Ca", "1a", 0.5254, 0.4969, 0.0164], ["Ti", "1a", 0.0113, 0.5401, 0.2525], ["Ti", "1a", 0.5027, 0.0454, 0.2566], ["Ti", "1a", 0.5133, 0.0267, 0.7624], ["Ti", "1a", 1.0036, 0.5455, 0.7553], ["O", "1a", 0.0938, 0.5572, 1.0036], ["O", "1a", 0.2087, 0.8582, 0.7125], ["O", "1a", 0.2222, 0.8359, 0.2923], ["O", "1a", 0.3064, 0.3403, 0.2975], ["O", "1a", 0.4209, 0.0756, 1.006], ["O", "1a", 0.5762, 0.0324, 0.5051], ["O", "1a", 0.6939, 0.7461, 0.7983], ["O", "1a", 0.7229, 0.7589, 0.2169], ["O", "1a", 0.7782, 0.2506, 0.7956], ["O", "1a", 0.8033, 0.2558, 0.2133], ["O", "1a", 0.9403, 0.5215, 0.5028]], "relaxed_in": "r²SCAN+U (U = 1.4 eV on Ti)", "starting_structure": "a calculated one from the Open Quantum Materials Database"}, "ground_state": {"method": "r²SCAN+U", "program": "dft", "energy_above_hull_meV_per_atom": 72, "magnetic_order": "antiferromagnetic"}, "notes_on_the_results": {"notes": ["Those differ slightly, which adds to the error of any difference between the runs, and can by itself fail a check.", "The conductivity isn't settled, since in 31 of the 71 pairs of displaced supercells the electrons settled with other magnetic moments than the crystal's at rest."]}, "run_times": {"this_calculation": ["Drawing of randomly displaced supercells: 7 s on 4 vCPUs (AMD EPYC).", "r²SCAN+U single point, 72 runs (spin-polarised): from 6.5 min to 76 min (both of those: 114 atoms, 36 k-points) on 16 vCPUs, summing to 27 h.", "r²SCAN+U single point, 48 runs (spin-polarised): from 8.5 min (190 atoms, 3×3×3 k-mesh) to 2.0 h (190 atoms, 40 k-points) on 32 vCPUs, summing to 36 h.", "r²SCAN+U single point (114 atoms, 18 k-points, spin-polarised): 52 min on 16 vCPUs (AMD EPYC).", "r²SCAN+U single point, 20 runs (spin-polarised): from 26 min (114 atoms, 48 k-points) to 2.7 h (190 atoms, 30 k-points) on 32 vCPUs, summing to 31 h.", "r²SCAN+U single point, unfinished, 2 runs (190 atoms, spin-polarised): 40 min (42 k-points) and 46 min (32 k-points) on 32 vCPUs (Intel Xeon).", "r²SCAN+U single point, with its SCF unconverged, 4 runs (190 atoms, spin-polarised): from 80 min to 5.5 h (both of those: 24 k-points) on 32 vCPUs, summing to 15 h.", "r²SCAN+U single point, out of memory, 3 runs (190 atoms, spin-polarised): from 20 s (42 k-points) to 45 s (3×3×3 k-mesh) on 32 vCPUs, summing to 1.8 min.", "Together these used 3089 vCPU-hours."]}}